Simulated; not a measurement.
{"formula": "BaZnSnS4", "space_group": "Fdd2", "property": "point defect", "of": {"defect": "Sn on Zn's site", "site": ["Zn", "16b", 0.1115, 0.1246, 0.7501]}, "method": {"name": "r²SCAN+rVV10 supercell at one k-point, searched from several starting structures in PBEsol, corrected for its size, and set against HSE06's band edges", "program": "VASP 6.6.1, with our DFT code for the band edges and the permittivity, and pydefect 0.10.1 for the correction"}, "notes": ["Charges from +2 to 0 were calculated, in a supercell of 56 atoms whose images lie 12.4 Å apart. There, at one mean-value k-point, away from Γ, VASP relaxed 13 defect structures with PBEsol, and then, with r²SCAN+rVV10, the best at each charge that the defect held. A relaxation stops, often at its first step in the second functional, once it is predicted to gain under 4 meV more in the first or 8 meV in the second, and that gain is counted. One that runs out of steps may have up to 50 meV left. The size correction (after Kumagai and Oba) uses a static permittivity of 7.5 to 9.1 by axis. Of two sites it is on the one that is lowest at a charge of +2, by 0.13 eV in PBEsol. Its other charges were started only there, and on another site its levels may differ.", "The remaining notes are on the crystal's structure and ground state.", "The gap in r²SCAN+rVV10 is typically 20 to 30% too narrow, by our tests."], "caution": "Some of these results are doubtful; see the notes after them.", "structure": {"cell": {"a": 21.391, "b": 21.868, "c": 12.689}, "sites": [["Ba", "8a", 0, 0, 0.0034], ["Ba", "8a", 0, 0, 0.5], ["Ba", "16b", 0.001, 0.2482, 0.0019], ["Zn", "16b", 0.0723, 0.1253, 0.2143], ["Zn", "16b", 0.1115, 0.1246, 0.7501], ["Sn", "16b", 0.0701, 0.375, 0.2917], ["Sn", "16b", 0.1132, 0.3757, 0.752], ["S", "16b", 0.0277, 0.3759, 0.6327], ["S", "16b", 0.0327, 0.124, 0.8718], ["S", "16b", 0.0457, 0.1261, 0.3886], ["S", "16b", 0.0482, 0.3742, 0.1083], ["S", "16b", 0.1248, 0.4573, 0.3776], ["S", "16b", 0.1263, 0.4569, 0.8791], ["S", "16b", 0.125, 0.0431, 0.1294], ["S", "16b", 0.1245, 0.0432, 0.6266]], "relaxed_in": "r²SCAN+rVV10", "starting_structure": "a measured one from the Crystallography Open Database"}, "values": {"host_band_gap_eV": 3.42, "stable_charges": [2, 1, 0], "further_charges_may_be_stable": true, "transition_levels": [{"charges": "+2/+1", "above_valence_band_eV": 1.49, "below_conduction_band_eV": 1.93}, {"charges": "+1/0", "above_valence_band_eV": 1.58, "below_conduction_band_eV": 1.83}], "formation_energy_with_fermi_level_at_valence_band_top_eV": {"+2": -2.16, "+1": -0.68, "0": 0.91}, "formation_energy_with_fermi_level_in_mid_gap_eV": 0.91, "growth_for_these_energies": {"favours_the_defect": "most", "chemical_potentials_from_elements_at_0_K_eV": {"Sn": -0.3, "Zn": -1.2}, "in_equilibrium_with": ["the phases into which the crystal would decompose, in its place", "solid ZnS from the Materials Project", "solid SnS from the Materials Project"]}, "opposite_growth": {"chemical_potentials_from_elements_at_0_K_eV": {"Sn": -1.31, "Zn": -1.66}, "in_equilibrium_with": ["the phases into which the crystal would decompose, in its place", "solid ZnS from the Materials Project", "solid BaSnS₃ from the Materials Project", "solid Ba₂SnS₅ (structure by analogy)"], "adds_to_formation_energy_eV": 0.56}, "unpaired_electrons": {"+2": 0, "+1": 1, "0": 0}, "capture_of_a_carrier": {"charge_before": 1, "captures": "electron", "zero_phonon_line_eV": 1.83, "relaxation_energy_eV": 0.79, "mean_phonon_energy_meV": 28, "huang_rhys_factor": 28.3, "classical_barrier_to_nonradiative_capture_eV": 0.34, "emission_peak_if_radiative_eV": 1.04, "emission_width_at_300_K_eV": 0.5}}, "ground_state": {"method": "r²SCAN+rVV10", "program": "our DFT code", "energy_above_hull_meV_per_atom": 10, "magnetic_order": "none"}, "notes_on_the_results": {"notes": ["Aligned by the mean electrostatic potential, HSE06's valence-band top lies 0.41 eV below r²SCAN+rVV10's, and its conduction-band bottom 0.24 eV above r²SCAN+rVV10's, whose gap is 2.76 eV with the supercell's settings. These values leave out spin–orbit coupling, which narrows the ground state's gap by 0.02 eV. Unless it is said below, a deep level stays put while those edges move, so its depth changes by that edge's shift.", "At a charge of +2, it has 4 S at 2.35 to 2.43 Å, where Zn had 4 S at 2.29 to 2.39 Å. At a charge of +1, with one unpaired electron and 75% of the atoms' spin on one Sn and two S, it has 4 S at 2.52 to 2.65 Å, where Zn had 4 S at 2.29 to 2.39 Å, and lies 0.3 Å off the site. At a charge of 0, it has 4 S at 2.60 to 2.93 Å, where Zn had 4 S at 2.29 to 2.39 Å, and lies 0.7 Å off the site, and one S atom has moved 1.0 Å away from the defect's site.", "These energies put the crystal 10 meV per atom above its competing phases of other formulas, which is within the functional's error, so it is taken as level with them, which narrows the chemical potentials' range or fixes them.", "At a charge of +1 the defect can capture an electron from the conduction-band bottom, which frees 1.83 eV. The atoms then move, by 6.4 amu^½ Å in mass-weighted distance, and give 0.79 eV to phonons, so the emission peaks at 1.04 eV. Of that relaxation, 0.16 eV is the correction for the cell's size, mostly for the ions' polarisation beyond it. The motion and its forces are only those within the cell. By the forces that set off that motion, the phonons' mean energy is 28 meV, and so the Huang–Rhys factor is 28. That makes the band 0.35 eV wide at half its height in the cold, and 0.50 eV at 300 K. The two states' parabolas cross 0.34 eV up, which is the classical barrier to capture without light. Any error in HSE06's gap passes into these energies. Stiff modes rule the phonons' mean energy, so the Huang–Rhys factor is a lower bound. The electron is taken from its band's edge, though by this method it first traps itself in this crystal, by 0.52 eV, which would lower the zero-phonon line by as much. In our tests in GaN, this method's emission peaks were 0.15 to 0.9 eV too low.", "No run was made at a negative charge, since the search stops where PBEsol shows no level of the defect's own for more electrons, so such a state isn't ruled out.", "With the Fermi level less than 1.08 eV above the valence-band top its energy is below zero, so it would form until it had pushed the Fermi level back.", "The charge +1 is stable by only 0.05 eV, which is within this method's error, so it may not be stable at all. Only the nearest neighbours are listed, so longer bonds may be left out. HSE06 often makes so wide a gap too narrow, by a few tenths of an eV or, in the widest, by over 2 eV, so levels may lie further from one edge or both than is given, and one just inside the true gap may be missed. The edges' error also passes into the formation energies of charged states, and of those with a shallow or localised carrier."], "on_the_method": {"known_error": "This sort of defect wasn't checked systematically, but donors' levels deeper than 0.1 eV were 0.4 eV from measured ones on average, and anion vacancies' 0.6 eV; formation energies were 0.5 eV off for Schottky and Frenkel pairs, nearly all in halides, and a like calculation of neutral oxygen vacancies was 0.8 eV off."}}, "run_times": {"this_property": ["Our DFT code, r²SCAN single point, 2 runs (56 atoms): 15 s (2×2×2 k-mesh) and 43 s (3×3×3 k-mesh) on 16 vCPUs (AMD EPYC).", "Our DFT code, r²SCAN single point with band energies, 2 runs (56 atoms, 2×2×2 k-mesh): 27 s (bands at 4 k-points) and 60 s (bands at 35 k-points) on 16 vCPUs (AMD EPYC).", "Our DFT code, HSE06 single point with band energies (56 atoms, 4 k-points, bands at 1 k-point): 11 min on 32 vCPUs (Intel Xeon).", "Our DFT code, r²SCAN single point with band energies (56 atoms, 3×3×3 k-mesh, bands at 4 k-points): 83 s on 16 vCPUs (Intel Xeon).", "Our DFT code, r²SCAN DFPT Γ-point phonons, permittivity and Born charges with their ground state (56 atoms, 16 k-points, further k-points of its own for the field's response): 20 min on 16 vCPUs (Intel Xeon).", "pydefect, finite-size charge corrections, 11 runs: 2 to 3 s each on 4 vCPUs (AMD EPYC), summing to 24 s.", "Its runs, timed or not, include those on the perfect crystal, and any on an element, but not those behind its hull of competing phases."]}}